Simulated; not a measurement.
{"formula": "Ba6Ge2Bi", "space_group": "Immm", "property": "relaxed structure and formation energy", "method": {"name": "r²SCAN", "program": "dft", "known_error": "On alloys and other crystals with few anions or none in our tests, it missed measured formation enthalpies by 0.05 eV per atom and volumes by 1.5% on average. Its competing phases and elements may have used any of our builds. Put on one zero, their energies agreed within 0.13 meV per atom in nine of ten, but about one magnetic run in fifty ended in another state."}, "notes": ["A learned potential took the relaxation's first steps, and DFT finished it. No distortion of lower symmetry was looked for, except any that an order of spins or orbitals brings, so the crystal may be unstable against one.", "The values with spin–orbit coupling rest on a further run, with no atom moved and the spins started along c. All the others leave it out.", "The hull is built from a list of measured and predicted phases of these elements, in the same method. Most of those were relaxed by a learned potential and then loosely by DFT, which in a few left the potential's cell as it was.", "Without spin–orbit coupling, which lowers free atoms of Tl, Pb, Bi and Po, the cohesive energy is too high.", "The states at the Fermi level are averaged over about 0.1 eV.", "A label such as Ba1 counts that element's sites, in the structure's order.", "The formation energy is relative to bcc Ba, diamond Ge and rhombohedral Bi.", "Our list of phases has no other structure of this formula, so none was compared."], "caution": "Some of these results are doubtful; see the notes after them.", "values": {"formation_energy_eV_per_atom": -0.693, "energy_above_hull_meV_per_atom": 73, "cohesive_energy_eV_per_atom": 3.17, "band_gap_eV": 0.0, "states_at_fermi_level_per_eV_per_atom": 0.26, "unenhanced_sommerfeld_coefficient_mJ_per_K2_per_mol_of_atoms": 0.62, "density_g_per_cm3": 5.13, "volume_Å3_per_atom": 42.4, "magnetic_order": "ferromagnetic", "kind_of_order_is_decided_in_this_method": false, "net_moment_μB_per_formula_unit": 0.79, "formation_energy_with_spin_orbit_eV_per_atom": -0.687, "band_gap_with_spin_orbit_eV": 0.0, "states_at_fermi_level_with_spin_orbit_per_eV_per_atom": 0.27, "dimensions_of_bonding": 3, "is_polar": false, "nearest_neighbours_Å": {"Ge–Ge": 2.62, "Ba–Ge": 3.34, "Ba–Bi": 3.63}, "neighbours": {"Ba1": "2 Ge at 3.35 and 3.91 Å, 2 Bi at 3.63 and 4.13 Å and 8 Ba at 4.05 to 4.27 Å", "Ba2": "3 Ge (2 at 3.34 and 1 at 3.37 Å), 1 Bi at 3.91 Å and 10 Ba at 4.05 to 4.42 Å", "Ba3": "3 Ge (2 at 3.42 and 1 at 3.91 Å), 2 Bi at 3.78 and 4.37 Å and 9 Ba at 4.14 to 4.42 Å", "Ge1 and Ge2": "1 Ge at 2.62 to 2.70 Å and 8 Ba (6 at 3.34 to 3.42 and 2 at 3.91 Å)", "Bi1": "12 Ba (4 at 3.91, 4 at 4.13 and 4 at 4.37 Å) [icosahedron]", "Bi2": "8 Ba (4 at 3.63 and 4 at 3.78 Å) [cube]"}, "lowest_mixture_of_other_formulas": [{"formula": "Ba2Ge", "space_group": "Pnma", "share_of_atoms": 0.667, "formation_energy_eV_per_atom": -0.64, "structure_is_from": "the Materials Project"}, {"formula": "Ba5Bi3", "space_group": "P6_3/mcm", "share_of_atoms": 0.296, "formation_energy_eV_per_atom": -1.145, "structure_is_from": "the Materials Project"}, {"formula": "Ba", "share_of_atoms": 0.037}], "energy_above_that_mixture_meV_per_atom": 73}, "structure": {"cell": {"a": 10.949, "b": 11.618, "c": 12}, "sites": [["Ba", "8l", 0, 0.2891, 0.2234], ["Ba", "8m", 0.2001, 0, 0.1771], ["Ba", "8n", 0.286, 0.3177, 0], ["Ge", "4g", 0, 0.1161, 0], ["Ge", "4i", 0, 0, 0.3909], ["Bi", "2b", 0, 0.5, 0.5], ["Bi", "2d", 0.5, 0, 0.5]], "relaxed_in": "r²SCAN", "before_relaxation": {"source": "a calculated one from the Alexandria database", "space_group": "Immm", "cell": {"a": 11.015, "b": 11.678, "c": 12.068}, "sites": [["Ba", "8l", 0, 0.2906, 0.2251], ["Ba", "8m", 0.2002, 0, 0.1774], ["Ba", "8n", 0.2847, 0.318, 0], ["Ge", "4g", 0, 0.1178, 0], ["Ge", "4i", 0, 0, 0.3902], ["Bi", "2b", 0, 0.5, 0.5], ["Bi", "2d", 0.5, 0, 0.5]]}}, "notes_on_the_results": {"notes": ["The magnetic order is undecided, since the lowest states are too close to rank with confidence. DFT often gives a metal weak moments that the real one lacks, so this one's may not be real.", "It has no gap, as the valence and conduction bands overlap, by at least 0.42 eV.", "With spin–orbit coupling it has no gap, as the valence and conduction bands, of both spins together, overlap by at least 0.34 eV. Without it there is none, as they overlap by at least 0.37 eV. The two overlaps come from different k-points, so a change in them needn't all be the coupling's."]}, "run_times": {"relaxation_and_ground_state": ["The learned potential PET-MAD, first guess at the structure, which DFT may not use (18 atoms): 17 s on 4 vCPUs (Intel Xeon).", "r²SCAN single point (18 atoms, 16 k-points, spin-polarised): 54 s on 4 vCPUs (Intel Xeon).", "r²SCAN single point, 9 runs (18 atoms, 72 k-points, light settings): from 21 s to 5.1 min (both of those: spin-polarised) on 16 vCPUs (Intel Xeon), summing to 12 min.", "r²SCAN relaxation, 3 runs (18 atoms): from 33 s (5×5×5 k-mesh, 4 steps) to 85 s (72 k-points, spin-polarised, 7 steps) on 16 vCPUs (Intel Xeon), summing to 2.8 min.", "r²SCAN single point with band energies, 3 runs (18 atoms, 5×5×5 k-mesh, spin-polarised): from 79 s (bands at 37 k-points) to 2.0 min (bands at 70 k-points) on 16 vCPUs (Intel Xeon), summing to 4.8 min.", "r²SCAN single point with density of states (18 atoms, 3×3×3 k-mesh, 6×6×6 k-mesh for the density of states, spin-polarised): 27 s on 16 vCPUs (Intel Xeon).", "r²SCAN+SOC single point with density of states (18 atoms, 3×3×3 k-mesh, 6×6×6 k-mesh for the density of states): 5.3 min on 16 vCPUs (Intel Xeon).", "r²SCAN+SOC single point with band energies (18 atoms, 3×3×3 k-mesh, bands at 20 k-points): 2.0 min on 16 vCPUs (Intel Xeon).", "Together these used 7.4 vCPU-hours."]}}